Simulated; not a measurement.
{"material": "amorphous SiO₂/largely crystalline HfO₂ with an oxide layer of 50% Sr and 50% Zr, at 10.9×10¹⁴ cations/cm²", "family": "thinner and thicker dipole layers between amorphous silica and largely crystalline hafnia", "design": {"dopant": "Zr", "codopant": "Sr", "share": 50, "cations": 12}, "added_cations_1e14_per_cm2": {"Sr": 5.44, "Zr": 5.44}, "method": "Learned potentials made this structure. NEP89 quenched the two films, and PET-MAD relaxed them, and then, with every mass set to 25 u, melted the middle of the stack at 5000 K, held it at 3200 K for 4.5 ps, cooled it to 1400 K in 9 ps and then to 100 K, and relaxed it. r²SCAN at 500 eV (PAW, Γ point, dipole correction) then relaxed it for up to 12 steps, towards 0.12 eV/Å. Atoms tagged 0 stayed where the potentials put them, and those tagged 2 moved as one body. The undoped stacks' and crystalline oxides' values were calculated beforehand in the DFT code, with the same PAW files. A threshold shift is the vacuum step of a blank, which is the same stack with a layer of HfO₂, less this stack's. The blank's layer has as many cations as this one. What HSE06 adds to the blank is taken from a blank with eight. No cell was tested for whether bonds still join the silica to the hafnia.", "check_against_measurements": "At this dose the method failed its check. With La, Al and Y, mean shifts from the blank were 0.37 V off, where predicting no shift gives 0.29, though the three came out in the measured order. From the stack with no layer, which wasn't the check's zero, they were 0.20 V off. The measured values were interpolated or scaled from other doses, and the other elements and quantities are unchecked at this one. Measured with Sr alone, in other stacks: the most negative of five caps of unknown dose (Kirsch et al., Applied Physics Letters, 2008), whose shifts were 0.25 to 0.6 V in size (Sivasubramani et al., VLSI Symposium 2007). No measured shift was compared for Zr.", "limits": "There is no silicon channel, gate metal or fixed charge, and the layer was put at the interface by hand. The potentials have no explicit long-range electrostatics. PET-MAD's energies favour large dipoles more than r²SCAN's do, so it probably exaggerates differences between layers. The slab's free faces can set its gap. The melt's height is fixed by an assumed volume for each oxide, which the added thickness mostly repeats.", "note": "This is one small glass. Its step scatters from glass to glass by 0.6 to 1.2 V, depending on the layer, so only the mean of many is a prediction. A state's shares are as the DFT code divides it among the atoms, and another division would give other shares.", "zero_of_the_shifts": "The blank only adds HfO₂ to HfO₂, which should shift nothing, yet its vacuum step lies 0.41 ± 0.05 V from that of the stack with no layer, for an unknown cause. So the zero of these shifts is unsure by about that much, and those from the blank were mostly more negative than the measured ones.", "threshold_shift_of_all_cells_V": {"mean": -0.906, "standard_error": 0.074, "cells": 127, "mean_from_the_stack_with_no_layer": -0.501}, "r2SCAN": {"vacuum_step_hafnia_less_silica_eV": -0.422, "slab_gap_eV": 3.802, "highest_filled_state_shares": {"O": 0.95, "Si": 0.0, "Hf": 0.04, "Zr": 0.0, "Sr": 0.0}, "lowest_empty_state_shares": {"O": 0.43, "Si": 0.03, "Hf": 0.01, "Zr": 0.45, "Sr": 0.08}, "threshold_shift_V": -1.9, "largest_force_left_eV_per_angstrom": 0.646, "dopants": {"Sr": {"effective_coordination_number": 5.16, "oxygen_bond_angstrom": 2.477, "share_of_its_oxygens_on_Si": 0.41, "share_of_its_oxygens_on_Hf": 0.44}, "Zr": {"effective_coordination_number": 5.48, "oxygen_bond_angstrom": 2.108, "share_of_its_oxygens_on_Si": 0.4, "share_of_its_oxygens_on_Hf": 0.47}}, "Si_O_Si_bridges": 41, "oxygens_on_one_Si": 14, "O_O_bonds": 0}, "structure_from_the_learned_potentials": {"cell_angstrom": [10.5, 10.5, 30.0], "elements": "O O O O O Si Si O Si Si Si Si O O O O O O Si O O O Si O Si Si O Si Si O O O O O O Si O O O O Si O O O O Si Si Si O O O Si Si Si O O O O O O O Si O O O Si O O Si Si O O Hf Hf O Hf Hf O Hf O O O O O Hf O O O O Hf O O Hf Hf Hf Hf Hf O Hf O O Hf Hf O O O O O O O O Hf O O Hf O Hf O O O O O Hf O O Hf O O O O O Hf O O O O Hf O Hf O O O Hf O Zr Zr Zr O O O O Sr Sr O O Sr O Zr O O Sr O Sr O O O O O O Zr O Sr Zr O", "tags": "111000101010110100111100010011000101110011101011010100111101110001110000212121122211121111122121111122212111222222222221211111122122211121121222111111111111111111111111111111", "positions_angstrom": [[9.617, 0.086, 13.585], [1.461, 7.729, 9.783], [10.081, 8.231, 12.657], [3.056, 2.138, 5.124], [9.836, 2.84, 7.417], [6.588, 8.017, 8.374], [9.266, 8.163, 11.257], [6.633, 6.939, 7.17], [2.888, 8.249, 9.22], [5.746, 5.693, 6.682], [6.357, 1.525, 10.475], [9.728, 3.36, 5.862], [9.305, 9.515, 10.351], [0.611, 5.412, 15.448], [7.892, 8.933, 8.219], [2.66, 0.432, 11.088], [4.562, 0.267, 6.291], [6.863, 2.815, 7.357], [6.599, 6.792, 11.266], [0.672, 1.794, 12.113], [8.136, 3.783, 13.508], [6.384, 7.186, 9.733], [1.737, 2.535, 5.958], [1.404, 1.349, 7.034], [3.181, 6.99, 6.537], [0.591, 6.342, 9.809], [0.522, 5.616, 8.366], [4.098, 9.515, 7.158], [9.677, 9.057, 14.042], [6.932, 0.356, 14.149], [2.936, 9.624, 8.31], [5.341, 8.984, 8.047], [10.031, 4.957, 5.988], [0.242, 8.771, 15.202], [1.696, 6.51, 6.136], [1.636, 1.678, 10.809], [3.802, 8.656, 10.515], [3.326, 5.833, 15.1], [3.284, 7.019, 8.172], [5.412, 4.876, 8.043], [6.951, 3.891, 12.436], [0.669, 1.549, 9.514], [7.028, 2.369, 11.738], [1.871, 3.975, 6.726], [5.53, 3.932, 13.24], [6.883, 3.196, 5.762], [2.23, 4.41, 11.654], [1.24, 2.364, 13.568], [3.531, 8.483, 6.035], [3.476, 5.379, 11.901], [0.426, 2.668, 5.002], [1.96, 5.923, 16.065], [5.512, 3.273, 8.157], [0.095, 1.511, 7.989], [9.643, 6.887, 10.333], [7.732, 7.864, 11.805], [1.068, 5.267, 10.909], [2.513, 3.063, 10.744], [6.562, 4.777, 5.633], [5.282, 0.451, 11.029], [7.486, 0.736, 9.644], [8.555, 10.159, 9.041], [9.449, 0.382, 7.892], [4.343, 6.039, 5.957], [8.344, 2.953, 5.154], [3.972, 10.01, 11.409], [5.608, 2.694, 9.651], [5.401, 7.195, 12.269], [0.892, 5.282, 6.828], [4.426, 1.811, 5.915], [4.299, 2.592, 7.338], [5.72, 2.302, 5.067], [7.337, 1.787, 24.568], [0.267, 2.921, 20.818], [2.084, 0.644, 24.987], [0.316, 8.063, 20.869], [3.836, 1.794, 24.568], [5.573, 6.96, 21.163], [9.079, 0.262, 19.624], [2.081, 5.897, 24.995], [0.334, 3.047, 22.989], [9.084, 8.337, 24.937], [5.312, 4.874, 17.685], [3.919, 9.645, 19.296], [3.742, 2.773, 20.91], [5.589, 0.643, 24.991], [1.713, 10.149, 17.409], [7.04, 6.824, 19.071], [5.606, 4.179, 21.371], [7.456, 2.916, 20.898], [9.052, 9.994, 17.389], [0.332, 5.572, 23.181], [3.832, 7.047, 24.565], [2.061, 0.269, 19.338], [9.085, 9.705, 23.459], [5.6, 5.473, 19.759], [7.325, 8.044, 20.824], [3.761, 4.272, 19.566], [7.408, 10.31, 16.258], [9.089, 6.952, 20.7], [9.082, 5.895, 24.998], [0.334, 1.79, 24.568], [5.586, 9.708, 23.462], [5.475, 1.716, 20.805], [5.584, 5.899, 24.995], [2.057, 1.681, 20.942], [5.563, 9.477, 21.286], [2.002, 4.233, 21.325], [7.337, 0.322, 23.17], [5.584, 3.086, 24.942], [9.085, 3.082, 24.951], [2.083, 9.711, 23.459], [2.081, 8.338, 24.931], [0.333, 8.298, 22.978], [7.335, 7.044, 24.567], [0.333, 0.325, 23.173], [9.084, 4.454, 23.476], [7.344, 3.045, 22.989], [5.58, 8.34, 24.937], [3.839, 6.783, 19.265], [3.835, 8.299, 22.979], [0.595, 6.958, 18.992], [2.042, 5.561, 19.673], [2.096, 9.478, 21.176], [7.512, 1.6, 19.266], [5.697, 0.225, 19.475], [2.054, 6.934, 21.134], [7.339, 8.294, 22.981], [3.833, 5.572, 23.182], [0.249, 1.554, 19.104], [3.838, 0.325, 23.175], [5.584, 4.46, 23.473], [2.086, 3.085, 24.943], [6.07, 0.473, 17.454], [9.106, 4.116, 21.397], [7.345, 4.332, 19.466], [0.332, 7.046, 24.565], [7.336, 9.524, 19.451], [3.841, 8.187, 20.825], [9.083, 0.639, 24.989], [9.108, 9.448, 21.314], [7.336, 5.571, 23.181], [2.081, 4.458, 23.472], [3.836, 3.047, 22.986], [8.995, 5.841, 18.774], [6.181, 8.66, 13.85], [3.853, 3.491, 17.54], [1.824, 3.846, 13.136], [8.19, 8.572, 14.606], [9.153, 1.632, 21.133], [10.462, 2.53, 14.538], [6.991, 3.074, 17.358], [8.849, 5.975, 15.228], [2.296, 4.826, 17.322], [5.531, 9.133, 15.597], [2.529, 9.705, 15.236], [3.531, 1.818, 18.79], [0.228, 8.554, 17.421], [4.752, 2.714, 16.052], [4.287, 9.661, 12.979], [0.142, 3.104, 17.022], [7.002, 5.216, 11.471], [4.848, 7.208, 17.009], [0.259, 9.45, 19.363], [6.006, 6.716, 14.632], [0.314, 4.368, 19.309], [2.07, 7.449, 16.631], [2.372, 1.433, 14.208], [8.817, 4.576, 17.194], [8.622, 1.741, 13.997], [8.284, 1.657, 15.909], [4.774, 1.66, 13.972], [4.582, 5.689, 13.574], [9.184, 7.222, 17.295]]}, "structure_after_r2SCAN": {"cell_angstrom": [10.5, 10.5, 30.0], "elements": "O O O O O Si Si O Si Si Si Si O O O O O O Si O O O Si O Si Si O Si Si O O O O O O Si O O O O Si O O O O Si Si Si O O O Si Si Si O O O O O O O Si O O O Si O O Si Si O O Hf Hf O Hf Hf O Hf O O O O O Hf O O O O Hf O O Hf Hf Hf Hf Hf O Hf O O Hf Hf O O O O O O O O Hf O O Hf O Hf O O O O O Hf O O Hf O O O O O Hf O O O O Hf O Hf O O O Hf O Zr Zr Zr O O O O Sr Sr O O Sr O Zr O O Sr O Sr O O O O O O Zr O Sr Zr O", "tags": "111000101010110100111100010011000101110011101011010100111101110001110000212121122211121111122121111122212111222222222221211111122122211121121222111111111111111111111111111111", "positions_angstrom": [[8.951, 0.255, 13.094], [1.497, 7.696, 9.811], [9.979, 8.405, 12.549], [3.056, 2.138, 5.124], [9.836, 2.84, 7.417], [6.588, 8.017, 8.374], [9.225, 8.208, 11.131], [6.633, 6.939, 7.17], [2.897, 8.246, 9.225], [5.746, 5.693, 6.682], [6.348, 1.515, 10.47], [9.728, 3.36, 5.862], [9.37, 9.57, 10.261], [0.032, 5.874, 14.957], [7.892, 8.933, 8.219], [2.648, 0.491, 11.029], [4.562, 0.267, 6.291], [6.863, 2.815, 7.357], [6.523, 6.801, 11.217], [0.585, 1.751, 12.068], [7.917, 3.959, 13.441], [6.184, 7.2, 9.692], [1.737, 2.535, 5.958], [1.404, 1.349, 7.034], [3.181, 6.99, 6.537], [0.573, 6.348, 9.803], [0.522, 5.616, 8.366], [4.098, 9.515, 7.158], [9.232, 9.312, 13.725], [6.519, 0.53, 14.26], [2.936, 9.624, 8.31], [5.341, 8.984, 8.047], [10.031, 4.957, 5.988], [-0.366, 9.356, 15.037], [1.696, 6.51, 6.136], [1.608, 1.732, 10.816], [3.806, 8.678, 10.51], [2.75, 6.471, 14.929], [3.284, 7.019, 8.172], [5.412, 4.876, 8.043], [6.818, 3.974, 12.263], [0.684, 1.622, 9.49], [7.049, 2.381, 11.698], [1.871, 3.975, 6.726], [5.355, 3.975, 12.924], [6.883, 3.196, 5.762], [2.071, 4.469, 11.757], [0.973, 2.372, 13.546], [3.531, 8.483, 6.035], [3.227, 5.516, 12.099], [0.426, 2.668, 5.002], [1.306, 6.35, 15.74], [5.512, 3.273, 8.157], [0.095, 1.511, 7.989], [9.631, 6.936, 10.226], [7.686, 7.895, 11.537], [0.929, 5.24, 10.908], [2.477, 3.124, 10.866], [6.562, 4.777, 5.633], [5.273, 0.452, 11.037], [7.448, 0.729, 9.603], [8.542, 10.176, 9.019], [9.449, 0.382, 7.892], [4.343, 6.039, 5.957], [8.344, 2.953, 5.154], [3.928, 10.052, 11.376], [5.587, 2.68, 9.644], [5.45, 7.054, 12.395], [0.892, 5.282, 6.828], [4.426, 1.811, 5.915], [4.299, 2.592, 7.338], [5.72, 2.302, 5.067], [6.554, 2.31, 24.256], [-0.486, 3.416, 20.53], [1.301, 1.166, 24.675], [-0.486, 8.527, 20.596], [3.053, 2.317, 24.255], [4.81, 7.49, 20.893], [8.32, 0.757, 19.305], [1.298, 6.42, 24.683], [-0.45, 3.57, 22.676], [8.301, 8.86, 24.624], [4.597, 5.324, 17.501], [3.162, 10.119, 18.986], [2.985, 3.299, 20.614], [4.805, 1.166, 24.678], [1.027, 10.54, 17.182], [6.224, 7.345, 18.759], [4.807, 4.678, 21.071], [6.718, 3.418, 20.587], [8.414, 10.471, 17.236], [-0.452, 6.095, 22.868], [3.048, 7.57, 24.253], [1.298, 0.711, 19.08], [8.301, 10.228, 23.146], [4.841, 5.968, 19.526], [6.494, 8.63, 20.446], [2.961, 4.742, 19.219], [6.648, 10.832, 16.33], [8.259, 7.488, 20.398], [8.298, 6.418, 24.686], [-0.45, 2.313, 24.256], [4.802, 10.231, 23.15], [4.728, 2.247, 20.496], [4.8, 6.422, 24.682], [1.323, 2.194, 20.613], [4.812, 10.024, 20.94], [1.259, 4.742, 21.038], [6.553, 0.845, 22.858], [4.8, 3.608, 24.63], [8.302, 3.605, 24.638], [1.3, 10.234, 23.146], [1.297, 8.861, 24.619], [-0.45, 8.821, 22.666], [6.551, 7.567, 24.255], [-0.45, 0.848, 22.86], [8.3, 4.977, 23.163], [6.56, 3.568, 22.677], [4.797, 8.862, 24.625], [3.064, 7.251, 19.033], [3.051, 8.822, 22.667], [-0.213, 7.406, 18.777], [1.285, 6.062, 19.418], [1.351, 9.991, 20.89], [6.768, 2.116, 18.917], [4.83, 0.84, 19.098], [1.275, 7.444, 20.866], [6.555, 8.817, 22.668], [3.05, 6.094, 22.87], [-0.494, 2.008, 18.831], [3.054, 0.848, 22.862], [4.801, 4.982, 23.16], [1.302, 3.608, 24.63], [5.107, 1.371, 17.024], [8.355, 4.638, 21.072], [6.606, 4.86, 19.191], [-0.451, 7.569, 24.252], [6.441, 10.071, 18.908], [3.077, 8.696, 20.546], [8.299, 1.161, 24.676], [8.228, 9.97, 20.953], [6.553, 6.094, 22.869], [1.298, 4.981, 23.159], [3.052, 3.57, 22.673], [8.268, 6.328, 18.519], [5.843, 8.74, 13.913], [3.167, 3.981, 17.2], [1.556, 3.87, 13.189], [7.815, 8.561, 14.101], [8.388, 2.15, 20.818], [10.139, 2.471, 14.449], [6.326, 3.684, 17.027], [8.261, 6.258, 14.944], [1.57, 5.16, 16.932], [5.319, 9.363, 15.73], [1.99, 9.801, 15.133], [2.878, 2.275, 18.442], [-0.494, 9.003, 17.196], [4.026, 3.946, 15.319], [4.139, 9.714, 12.956], [-0.535, 3.443, 16.798], [7.013, 5.222, 11.24], [4.239, 7.613, 16.905], [-0.47, 9.931, 19.137], [5.528, 6.874, 14.842], [-0.392, 4.823, 19.022], [1.262, 7.794, 16.5], [2.111, 1.489, 14.24], [8.213, 5.014, 16.972], [8.222, 1.909, 13.922], [7.719, 2.118, 15.81], [4.423, 1.897, 13.935], [4.274, 5.6, 13.844], [8.464, 7.665, 17.006]]}, "run_times": ["melt and quench of 2 cells with the learned potential PET-MAD, 64 runs (174 atoms): 2,868 to 5,263 s each on 4 vCPUs (AMD EPYC, Intel Xeon).", "r²SCAN relaxation, 127 runs (174 atoms): 126 to 1,047 s each on 16 vCPUs (AMD EPYC, Intel Xeon).", "HSE06 single point, 4 runs (174 atoms): 421 to 773 s each on 16 vCPUs (AMD EPYC)."]}